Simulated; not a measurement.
{"formula": "PrMgSi2", "space_group": "I4_1/amd", "property": "orbital make-up of the electronic states", "method": {"name": "r²SCAN, with Löwdin's projections of the states", "program": "our DFT code", "known_error": "In our tests on 61 crystals, our DFT code and VASP agreed within 0.05 eV on a centre and 1 point on a share nine times in ten, but another choice of orbitals often changes a share by 10 to 60% of itself, and typically moves a centre by 0.1 eV, or by 0.3 for an early metal's d and 0.7 for a metal's p."}, "notes": ["Our DFT code projects the states on free atoms' orbitals, made orthogonal by Löwdin's method, and our own script averages over energy, so counts and shares are approximate.", "A shell's centre is the mean energy of the middle 80% of its filled states, over all its element's atoms, and its marks are the means around their 10% and 90% points. Its count includes its share of the bonds, so a formally empty shell has one too.", "Energies are from the Fermi level, and states are counted down to −17 eV. A shell may have gaps between its marks, so its centre is a mean and needn't be a level. Weight in a distant band can pull a mark far out, and the centre too.", "Densities of states are of both spins, and are converged to about 5%, except beside narrow peaks and in dips. Those at the Fermi level are averaged over about 0.1 eV, so beside a steep edge they take in its tail.", "The rest of the states lies in shells that aren't named, such as most elements' outer s, or in no orbital, as between the atoms. Most metals' empty p shells aren't projected on, so their neighbours' counts and shares take in part of that weight.", "The d shell of Pr is wide enough to take in part of the neighbours' states, so its weight in the filled states and at the Fermi level can be too high.", "The remaining notes are on the crystal's structure and ground state.", "Pr is calculated as trivalent, with its 4f electrons held in the core, so their moment and levels are left out. Its PAW file is pslibrary's, regenerated with an added f projector that was set by agreement with VASP."], "structure": {"origin_choice": 2, "cell": {"a": 4.289, "c": 36.731}, "sites": [["Pr", "8e", 0, 0.25, 0.2977], ["Mg", "8e", 0, 0.25, 0.1249], ["Si", "8e", 0, 0.25, 0.7641], ["Si", "8e", 0, 0.25, 0.8272]], "relaxed_in": "r²SCAN", "starting_structure": "a calculated one from the Materials Project"}, "values": {"filled_shells": {"Pr 5d": {"electrons_per_atom": 2.5, "centre_eV": -2.53, "lower_mark_eV": -7.4, "upper_mark_eV": -0.6}, "Si 3p": {"electrons_per_atom": 3.1, "centre_eV": -3.45, "lower_mark_eV": -7.3, "upper_mark_eV": -1.2}}, "states_at_the_fermi_level_per_eV_per_atom": 0.2, "mean_states_per_eV_per_atom_in_ranges_from_the_fermi_level": {"−1.5 to 0 eV": 0.33, "−0.3 to 0 eV": 0.2, "0 to 0.3 eV": 0.23, "0 to 1.5 eV": 0.4}, "shares_at_the_fermi_level_percent": {"Pr 5d": 42, "Si 3p": 37, "the rest": 21}, "states_at_the_fermi_level_per_eV_per_atom_of_its_element": {"Pr 5d": 0.34, "Si 3p": 0.15}}, "ground_state": {"method": "r²SCAN", "program": "our DFT code", "energy_above_hull_meV_per_atom": 0, "magnetic_order_without_4f_moments": "none"}, "notes_on_the_results": {"notes": ["Within 1.5 eV of the Fermi level the density of states, per eV and atom and averaged over about 0.1 eV, is highest (0.64) at +1.35 eV. Within 1.5 eV of the Fermi level it is lowest (0.19) at −0.15 eV."]}, "run_times": {"this_property": ["Our DFT code, r²SCAN single point with density of states (16 atoms, 8×8×8 k-mesh, 16×16×16 k-mesh for the density of states): 61 s on 16 vCPUs (AMD EPYC)."]}}